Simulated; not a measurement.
{"formula": "Ag2InGaSe4", "space_group": "I-4", "property": "point defect", "of": {"defect": "In vacancy"}, "method": {"name": "HSE06 supercell at one k-point, with the atoms held where r²SCAN+rVV10 left them after a search in PBEsol, and corrected for its size", "program": "VASP 6.6.1, with our DFT code for the band gap and the permittivities, and pydefect 0.10.1 for the correction"}, "notes": ["Charges from +3 to −3 were calculated, in a supercell of 48 atoms whose images lie 11.1 Å apart. There, at one mean-value k-point, away from Γ, VASP relaxed 46 defect structures with PBEsol, and then, with r²SCAN+rVV10, the best at each charge that the defect held. A relaxation stops, often at its first step in the second functional, once it is predicted to gain under 4 meV more in the first or 8 meV in the second, and that gain is counted. One that runs out of steps may have up to 50 meV left. The size correction (after Kumagai and Oba) uses a static permittivity of 10.7 to 11.0 by axis.", "The remaining notes are on the crystal's structure and ground state.", "r²SCAN+rVV10 puts Cu's and Ag's filled d levels too high, so such a compound's gap is typically 0.6 to 1.1 eV too narrow, and can close."], "caution": "Some of these results are doubtful; see the notes after them.", "structure": {"cell": {"a": 6.048, "c": 11.377}, "sites": [["Ag", "2a", 0, 0, 0], ["Ag", "2c", 0, 0.5, 0.25], ["In", "2b", 0, 0, 0.5], ["Ga", "2d", 0, 0.5, 0.75], ["Se", "8g", 0.2316, 0.2643, 0.6312]], "relaxed_in": "r²SCAN+rVV10", "starting_structure": "a calculated one from the Materials Project"}, "values": {"host_band_gap_eV": 1.18, "stable_charges": null, "transition_levels": [{"charges": "+2/+1", "above_valence_band_eV": 0.12, "below_conduction_band_eV": 1.06}, {"charges": "+1/0", "above_valence_band_eV": 0.34, "below_conduction_band_eV": 0.84}, {"charges": "0/-2", "above_valence_band_eV": null, "below_conduction_band_eV": null}, {"charges": "-2/-3", "above_valence_band_eV": 1.03, "below_conduction_band_eV": 0.16}]}, "ground_state": {"method": "r²SCAN+rVV10", "program": "our DFT code", "energy_above_hull_meV_per_atom": 1, "magnetic_order": "none"}, "notes_on_the_results": {"notes": ["VASP then ran HSE06 on seven of the defect's structures and on the perfect cell, with the atoms held. Those are the states that were stable in r²SCAN or might become so, and the hybrid hasn't tested any other charge. The valence-band top is the perfect cell's highest level, moved by r²SCAN's step from its k-point to the true top, and the gap of 1.2 eV is HSE06's by our DFT code.", "At a charge of −1 it was run only without spin, between two states that have spin. So a lower state there may have been missed, and the level that skips it isn't settled.", "As the Fermi level rises through the gap, the defect's charge seems to go from +2 to +1, then 0, then −2, then −3. (+2/+1) lies 0.12 eV above the valence-band top and 1.06 eV below the conduction-band bottom. (+1/0) lies 0.34 eV above the valence-band top and 0.84 eV below the conduction-band bottom. (0/−2) isn't settled, and came out 0.72 eV above the valence-band top and 0.46 eV below the conduction-band bottom. It takes more than one electron at once (negative U), and there the charge −1 lies 0.25 eV higher. (−2/−3) lies 1.03 eV above the valence-band top and 0.16 eV below the conduction-band bottom.", "Counting from the valence-band top, the study from r²SCAN+rVV10's energies, in the same gap, has (+2/0) at 0.08 eV; (0/−1) at 0.35 eV; (−1/−2) at 0.67 eV; (−2/−3) at 1.13 eV. Not all of that study's levels are settled.", "At a charge of −3, its 4 nearest Se (at first 2.60 Å away) move about 0.35 Å inwards. At a charge of −2, with one unpaired electron and 40% of the atoms' spin on two Se, its 4 nearest Se (at first 2.60 Å away) move about 0.35 Å inwards. At a charge of 0, with one unpaired electron and 53% of the atoms' spin on two Se, its 4 nearest Se (at first 2.60 Å away) move by 0.3 to 0.7 Å inwards, and two Se have formed a bond of 2.43 Å. At a charge of +1, one Se atom nearby moves 3.2 Å, into the empty site, and then has 3 Se at 2.50 to 2.64 Å. At a charge of +2, with one unpaired electron and 78% of the atoms' spin on four Se, one Se atom nearby moves 2.9 Å, into the empty site, and then has 3 Se at 2.48 to 2.58 Å.", "At a charge of 0 and −1 at least one starting structure didn't settle, or rearranged the whole cell, and is left out. At a charge of −1 or above, the vacancy's holes can bond the anions around it in many ways. So further starting structures brought those anions together, or moved one towards the empty site. The most promising new structures, if any, were also relaxed in r²SCAN+rVV10, and count where it finds them clearly lower. A still lower one isn't ruled out. That near the valence-band top, and at so high a charge, (+2/+1) may not lie in the gap at all, given the error of the correction for the cell's size. That near the conduction-band bottom, and at so high a charge, (−2/−3) may not lie in the gap at all, given the error of the correction for the cell's size.", "At a charge of +1 and +2 it has in effect become Se on In's site beside a vacancy of Se. No barrier to that change was calculated, so a plain vacancy may persist, with other levels. Only the nearest neighbours are listed, so longer bonds may be left out.", "The study in r²SCAN has these doubts, which the hybrid hasn't tested. With the Fermi level at the conduction-band bottom, Ag on In's site and a distant vacancy of Ag together cost 0.9 eV less, so there this vacancy may turn into such a pair.", "The charge +1 is stable by only 0.11 eV, which is within this method's error, so it may not be stable at all."], "on_the_method": {"known_error": "This sort of defect wasn't checked systematically, but donors' levels deeper than 0.1 eV were 0.3 eV from measured ones on average, and anion vacancies' 0.5 eV."}}, "run_times": {"this_property": ["Our DFT code, r²SCAN single point, 2 runs (8 atoms): 7 s (4×4×4 k-mesh) and 19 s (200 k-points) on 4 vCPUs (AMD EPYC).", "Our DFT code, r²SCAN single point with band energies, 2 runs (8 atoms, 5×5×5 k-mesh): 12 s (bands at 3 k-points) and 23 s (bands at 97 k-points) on 4 vCPUs (AMD EPYC).", "Our DFT code, HSE06 single point (8 atoms, 75 k-points): 30 s on 16 vCPUs (AMD EPYC).", "Our DFT code, r²SCAN single point with band energies (8 atoms, 5×5×5 k-mesh, bands at 4 k-points): 10 s on 4 vCPUs (AMD EPYC).", "Our DFT code, r²SCAN DFPT Γ-point phonons, permittivity and Born charges with their ground state (8 atoms, 200 k-points, further k-points of its own for the field's response): 5.1 min on 4 vCPUs (Intel Xeon 6975P-C).", "pydefect, finite-size charge corrections, 60 runs: 1 to 4 s each on 4 vCPUs, summing to 1.9 min.", "Its runs, timed or not, include those on the perfect crystal, and the semilocal search for the defect's structures."]}}